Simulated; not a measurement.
{"formula": "SrC2", "space_group": "I4/mmm", "property": "formation and cohesive energy", "units": {"formation energy": "eV per atom", "cohesive energy": "eV per atom"}, "notes": ["These energies are for 0 K, without zero-point motion, and without spin–orbit coupling unless their method names it.", "The starting structure is a calculated one from the Materials Project, with 3 atoms in the primitive cell.", "A method without structure_from relaxed the crystal itself. Its time sums all of its runs on this crystal, with any search of magnetic orders. A method with structure_from starts from that ground state, whose runs its time leaves out, and so does one with relaxed_again_from, which then relaxes the crystal by its own method. Runs on elements and free atoms, which many crystals share, are mostly left out too. Machines differ, so like runs' times can differ severalfold. K-points are counted before symmetry."], "calculated": {"learned potentials": [{"method": "MACE-MPA-0 (a learned potential that was trained on PBE), at its own relaxed structure and not DFT's", "program": "UPET 0.3.1; MACE 0.3.16; ASE 3.30", "values": {"formation energy": 0.032}, "vCPU_hours": 0.44, "longest_run": "The learned potentials MACE-MPA-0, PET-MAD, PET-OMat and PET-OMATPES, relaxation in each (19 atoms): 48 s on 4 vCPUs (AMD EPYC)", "time_is_shared_with": ["PET-MAD", "PET-OMATPES", "PET-OMat"]}, {"method": "PET-MAD (a learned potential that was trained on r²SCAN), at its own relaxed structure and not DFT's", "program": "UPET 0.3.1; MACE 0.3.16; ASE 3.30", "values": {"formation energy": -0.139}, "vCPU_hours": 0.44, "longest_run": "The learned potentials MACE-MPA-0, PET-MAD, PET-OMat and PET-OMATPES, relaxation in each (19 atoms): 48 s on 4 vCPUs (AMD EPYC)", "time_is_shared_with": ["PET-OMATPES", "PET-OMat", "MACE-MPA-0"]}, {"method": "PET-OMat (a learned potential that was trained on PBE), at its own relaxed structure and not DFT's", "program": "UPET 0.3.1; MACE 0.3.16; ASE 3.30", "values": {"formation energy": 0.011}, "vCPU_hours": 0.44, "longest_run": "The learned potentials MACE-MPA-0, PET-MAD, PET-OMat and PET-OMATPES, relaxation in each (19 atoms): 48 s on 4 vCPUs (AMD EPYC)", "time_is_shared_with": ["PET-MAD", "PET-OMATPES", "MACE-MPA-0"]}, {"method": "PET-OMATPES (a learned potential that was trained on r²SCAN), at its own relaxed structure and not DFT's", "program": "UPET 0.3.1; MACE 0.3.16; ASE 3.30", "values": {"formation energy": -0.138}, "vCPU_hours": 0.44, "longest_run": "The learned potentials MACE-MPA-0, PET-MAD, PET-OMat and PET-OMATPES, relaxation in each (19 atoms): 48 s on 4 vCPUs (AMD EPYC)", "time_is_shared_with": ["PET-MAD", "PET-OMat", "MACE-MPA-0"]}], "the local density approximation": [{"method": "LDA", "program": "our DFT code", "notes": ["Its PAW files were made for PBE, and in tests two programs' LDA formation energies typically differed by 0.01 eV per atom, and by 0.02 in oxides."], "values": {"formation energy": 0.114}, "vCPU_hours": 0.016, "longest_run": "Our DFT code, LDA single point (3 atoms, 200 k-points, spin-polarised): 3 s on 4 vCPUs (Intel Xeon)"}], "GGAs": [{"method": "BLYP", "program": "our DFT code", "values": {"formation energy": -0.201}, "vCPU_hours": 0.016, "longest_run": "Our DFT code, BLYP single point (3 atoms, 144 k-points, spin-polarised): 4 s on 4 vCPUs (Intel Xeon)"}, {"method": "PBE", "program": "VASP 6.6.1", "values": {"formation energy": 0.024}}, {"method": "PBE", "program": "our DFT code", "values": {"formation energy": 0.02}, "vCPU_hours": 0.013, "longest_run": "Our DFT code, PBE relaxation (3 atoms, 144 k-points, 5 steps): 3 s on 4 vCPUs (Intel Xeon)"}, {"method": "PBEsol", "program": "our DFT code", "values": {"formation energy": 0.095}, "vCPU_hours": 0.011, "longest_run": "Our DFT code, PBEsol relaxation (3 atoms, 144 k-points, 6 steps): 3 s on 4 vCPUs (Intel Xeon)"}, {"method": "PBEsol", "program": "VASP 6.6.1", "values": {"formation energy": 0.096}}, {"method": "revPBE", "program": "our DFT code", "values": {"formation energy": 0.003}, "vCPU_hours": 0.02, "longest_run": "Our DFT code, revPBE relaxation (3 atoms, 144 k-points, 5 steps): 8 s on 4 vCPUs (Intel Xeon)", "notes_on_the_results": {"notes": ["Its formation energy is from fcc Sr (space group Fm-3m, ferromagnetic in revPBE, unlike the real metal) and graphite (space group P6_3/mmc)."]}}, {"method": "RPBE", "program": "our DFT code", "values": {"formation energy": -0.007}, "vCPU_hours": 0.021, "longest_run": "Our DFT code, RPBE relaxation (3 atoms, 144 k-points, 5 steps): 6 s on 4 vCPUs (Intel Xeon)", "notes_on_the_results": {"notes": ["Its formation energy is from fcc Sr (space group Fm-3m, ferromagnetic in RPBE, unlike the real metal) and graphite (space group P6_3/mmc)."]}}], "GGAs with dispersion forces": [{"method": "BEEF-vdW", "program": "VASP 6.6.1", "values": {"formation energy": -0.135}}, {"method": "optB86b-vdW", "program": "VASP 6.6.1", "values": {"formation energy": -0.072}}, {"method": "optB88-vdW", "program": "VASP 6.6.1", "values": {"formation energy": -0.158}}, {"method": "PBE+D3", "program": "our DFT code", "values": {"formation energy": 0.014}, "vCPU_hours": 0.02, "longest_run": "Our DFT code, PBE+D3 relaxation (3 atoms, 144 k-points, 6 steps): 9 s on 4 vCPUs (Intel Xeon)"}, {"method": "rev-vdW-DF2", "program": "VASP 6.6.1", "values": {"formation energy": -0.064}}, {"method": "revPBE+D3", "program": "our DFT code", "values": {"formation energy": -0.001}, "vCPU_hours": 0.022, "longest_run": "Our DFT code, revPBE+D3 relaxation (3 atoms, 144 k-points, 6 steps): 7 s on 4 vCPUs (Intel Xeon)"}, {"method": "rVV10", "program": "VASP 6.6.1", "values": {"formation energy": -0.103}}, {"method": "vdW-DF-cx", "program": "VASP 6.6.1", "values": {"formation energy": -0.034}}, {"method": "vdW-DF2", "program": "VASP 6.6.1", "values": {"formation energy": -0.344}}, {"method": "vdW-DF3-opt2", "program": "VASP 6.6.1", "values": {"formation energy": -0.054}}, {"method": "BEEF-vdW, with its ensemble's spread", "program": "VASP 6.6.1", "relaxed_again_from": "r²SCAN", "uncertainty_of_the_calculation": {"formation energy": 0.2}, "values": {"formation energy": -0.135}}], "meta-GGAs": [{"method": "LAK", "program": "VASP 6.6.1", "values": {"formation energy": -0.117}}, {"method": "MS2", "program": "VASP 6.6.1", "values": {"formation energy": -0.016}}, {"method": "OFR2", "program": "VASP 6.6.1", "notes": ["In our tests this functional took one or more elements, which it isn't run on, to energies that seem too low by over 0.1 eV per atom. A compound could do the same."], "values": {"formation energy": -0.085}}, {"method": "revTPSS", "program": "VASP 6.6.1", "notes": ["In our tests this functional took one or more elements, which it isn't run on, to energies that seem too low by over 0.1 eV per atom. A compound could do the same."], "values": {"formation energy": -0.104}}, {"method": "r²SCAN", "program": "our DFT code", "values": {"formation energy": -0.137, "cohesive energy": 5.81}, "vCPU_hours": 0.021, "longest_run": "Our DFT code, r²SCAN single point (3 atoms, 144 k-points, spin-polarised): 4 s on 4 vCPUs (Intel Xeon)", "notes_on_the_results": {"notes": ["Its formation energy is from fcc Sr (space group Fm-3m, ferromagnetic in r²SCAN, unlike the real metal; the moments lower it by about 8 meV per atom) and graphite (space group P6_3/mmc)."]}}, {"method": "r²SCAN", "program": "VASP 6.6.1", "values": {"formation energy": -0.133, "cohesive energy": 5.81}, "notes_on_the_results": {"notes": ["Its formation energy is from fcc Sr (space group Fm-3m, ferromagnetic in r²SCAN, unlike the real metal; the moments lower it by about 8 meV per atom) and graphite (space group P6_3/mmc)."]}}, {"method": "r²SCAN", "program": "ABINIT 10.8.3", "values": {"formation energy": -0.131}, "notes_on_the_results": {"notes": ["Its formation energy is from fcc Sr (space group Fm-3m, ferromagnetic in r²SCAN, unlike the real metal; the moments lower it by about 8 meV per atom) and graphite (space group P6_3/mmc)."]}}, {"method": "r²SCAN+D3", "program": "our DFT code", "values": {"formation energy": -0.137}, "vCPU_hours": 0.027, "longest_run": "Our DFT code, r²SCAN+D3 single point (3 atoms, 144 k-points, spin-polarised): 5 s on 4 vCPUs (Intel Xeon)", "notes_on_the_results": {"notes": ["Its formation energy is from fcc Sr (space group Fm-3m, ferromagnetic in r²SCAN+D3, unlike the real metal; the moments lower it by about 8 meV per atom) and graphite (space group P6_3/mmc)."]}}, {"method": "r²SCAN+D4", "program": "our DFT code", "values": {"formation energy": -0.125}, "vCPU_hours": 0.019, "longest_run": "Our DFT code, r²SCAN+D4 single point (3 atoms, 144 k-points, spin-polarised): 5 s on 4 vCPUs (Intel Xeon)", "notes_on_the_results": {"notes": ["Its formation energy is from fcc Sr (space group Fm-3m, ferromagnetic in r²SCAN+D4, unlike the real metal; the moments lower it by about 8 meV per atom) and graphite (space group P6_3/mmc)."]}}, {"method": "r²SCAN+rVV10", "program": "our DFT code", "values": {"formation energy": -0.138, "cohesive energy": 5.93}, "vCPU_hours": 0.052, "longest_run": "Our DFT code, r²SCAN+rVV10 single point (3 atoms, 144 k-points, spin-polarised): 17 s on 4 vCPUs (Intel Xeon)", "notes_on_the_results": {"notes": ["Its formation energy is from fcc Sr (space group Fm-3m, ferromagnetic in r²SCAN+rVV10, unlike the real metal; the moments lower it by about 8 meV per atom) and graphite (space group P6_3/mmc)."]}}, {"method": "r²SCAN-L", "program": "VASP 6.6.1", "notes": ["In our tests this functional took one or more elements, which it isn't run on, to energies that seem too low by over 0.1 eV per atom. A compound could do the same."], "values": {"formation energy": -0.154}}, {"method": "SCAN", "program": "VASP 6.6.1", "values": {"formation energy": -0.094}, "notes_on_the_results": {"notes": ["Its formation energy is from fcc Sr (space group Fm-3m, ferromagnetic in SCAN, unlike the real metal) and graphite (space group P6_3/mmc)."]}}], "hybrid functionals": [{"method": "B3LYP", "program": "our DFT code", "values": {"formation energy": -0.229}, "vCPU_hours": 0.19, "longest_run": "Our DFT code, B3LYP relaxation (3 atoms, 5×5×5 k-mesh, 6 steps): 29 s on 16 vCPUs (Intel Xeon)"}, {"method": "HSE06", "program": "our DFT code", "values": {"formation energy": -0.01}, "vCPU_hours": 0.17, "longest_run": "Our DFT code, HSE06 relaxation (3 atoms, 5×5×5 k-mesh, 4 steps): 27 s on 16 vCPUs (AMD EPYC)", "notes_on_the_results": {"notes": ["Its formation energy is from fcc Sr (space group Fm-3m, ferromagnetic in the lowest state that our search found in HSE06, unlike the real metal; the moments lower it by about 5 meV per atom) and graphite (space group P6_3/mmc)."]}}, {"method": "HSE06+D3", "program": "our DFT code", "values": {"formation energy": -0.038}, "vCPU_hours": 0.17, "longest_run": "Our DFT code, r²SCAN+rVV10 single point (3 atoms, 144 k-points, spin-polarised): 17 s on 4 vCPUs (Intel Xeon)", "notes_on_the_results": {"notes": ["Its formation energy is from fcc Sr (space group Fm-3m, ferromagnetic in the lowest state that our search found in HSE06+D3, unlike the real metal; the moments lower it by about 5 meV per atom) and graphite (space group P6_3/mmc)."]}}, {"method": "HSEsol", "program": "our DFT code", "values": {"formation energy": 0.028}, "vCPU_hours": 0.17, "longest_run": "Our DFT code, HSEsol relaxation (3 atoms, 5×5×5 k-mesh, 5 steps): 25 s on 16 vCPUs (Intel Xeon)", "notes_on_the_results": {"notes": ["Its formation energy is from fcc Sr (space group Fm-3m, ferromagnetic in the lowest state that our search found in HSEsol, unlike the real metal) and graphite (space group P6_3/mmc)."]}}, {"method": "PBE0", "program": "our DFT code", "values": {"formation energy": -0.031}, "vCPU_hours": 0.14, "longest_run": "Our DFT code, PBE0 relaxation (3 atoms, 5×5×5 k-mesh, 4 steps): 14 s on 16 vCPUs (Intel Xeon)"}, {"method": "r²SCAN0", "program": "our DFT code", "values": {"formation energy": -0.139}, "vCPU_hours": 0.17, "longest_run": "Our DFT code, r²SCAN0 relaxation (3 atoms, 5×5×5 k-mesh, 5 steps): 24 s on 16 vCPUs (Intel Xeon)", "notes_on_the_results": {"notes": ["Its formation energy is from fcc Sr (space group Fm-3m, ferromagnetic in the lowest state that our search found in r²SCAN0, unlike the real metal) and graphite (space group P6_3/mmc)."]}}, {"method": "r²SCANh", "program": "our DFT code", "values": {"formation energy": -0.138}, "vCPU_hours": 0.19, "longest_run": "Our DFT code, r²SCANh relaxation (3 atoms, 5×5×5 k-mesh, 5 steps): 23 s on 16 vCPUs (Intel Xeon)", "notes_on_the_results": {"notes": ["Its formation energy is from fcc Sr (space group Fm-3m, ferromagnetic in the lowest state that our search found in r²SCANh, unlike the real metal; the moments lower it by about 15 meV per atom) and graphite (space group P6_3/mmc)."]}}], "the RPA": [{"method": "RPA", "program": "VASP 6.6.1", "structure_from": "r²SCAN", "uncertainty_of_the_calculation": {"formation energy": 0.03, "cohesive energy": 0.05}, "notes": ["The RPA's orbitals, r²SCAN's and not PBEsol's, were chosen here partly because they matched measured energies and volumes slightly better, in tests that may have included this crystal."], "values": {"formation energy": -0.24, "cohesive energy": 5.49}}], "quantum Monte Carlo and coupled clusters": [{"method": "AFQMC", "program": "Our DFT code; VASP 6.6.1", "structure_from": "r²SCAN", "uncertainty_of_the_calculation": {"cohesive energy": 0.06}, "notes": ["Our DFT code calculated the energy by auxiliary-field quantum Monte Carlo (AFQMC) for the structure that r²SCAN relaxed, in a supercell of 15 atoms at one k-point, with a basis made from PBEsol's orbitals. VASP carried it to the infinite crystal by the random-phase approximation (RPA) on Hartree–Fock orbitals."], "values": {"cohesive energy": 5.74}}, {"method": "diffusion Monte Carlo", "program": "QMCPACK 4.4.0; Quantum ESPRESSO 7.5", "structure_from": "r²SCAN", "uncertainty_of_the_calculation": {"cohesive energy": 0.08}, "values": {"cohesive energy": 5.8}}]}, "without_a_value": [{"methods": ["AM05 in VASP"], "why": "It ran, and gave no value of this that we count. Its report says: Elemental C couldn't be calculated in AM05, so there is no formation energy."}]}